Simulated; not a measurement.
{"material": "amorphous La₅₂Nb₄₈ oxide", "family": "optical oxide films and glasses", "design": {"base": "La", "second": "Nb", "second_percent": 48, "third": null, "third_percent": 0, "fourth": null, "fourth_percent": 0}, "nominal_atomic_percent": {"La": 17.45, "Nb": 16.11, "O": 66.44}, "method": "One cell of this glass, which learned potentials quenched from the melt and DFT then relaxed. One cell's values scatter about the glass's. Springs kept the hot anions from pairing. So fast a quench leaves more disorder than a real glass has, and the composition may really crystallise or unmix. VASP then calculated the cells in r²SCAN+rVV10 at one k-point, without spin. A cell counts as relaxed if no force is over 0.15 eV/Å. A learned potential proposes how the ions follow a strain or a field, and directions in which it slides are pinned. That can leave one cell's modulus a fifth too high. The moduli are Voigt's averages, an upper bound. Neighbours are counted within 1.32 times the cation's usual distance to its three nearest anions, and their means are over the cations. The mean bond length averages each kind of bond's median. The formation energy is from the elements' crystals and molecules, whose runs had their own cutoff and k-meshes, with no correction. The electrons' responses are plain r²SCAN's. The spectrum is of independent electrons on a finer mesh, with the empty bands raised by HSE06's shift. Tauc's line is fitted where α is 30,000 to 200,000 per cm, and no gap is given where it ends well below the cells' lowest transitions. The index is at 633 nm, from ε∞ in a finite field, with that spectrum's dispersion.", "check_against_measurements": {"summary": "Against measurements on dense films and bulk glasses of oxides and oxynitrides, this method's mean error, and its root-mean-square error in a change, were: density 1% low and 5% (45 cases); Young's modulus 18% low and 21% (29 cases); index 1% high and 3% (34 cases); dielectric constant κ 3% low and 37% (76 cases); Tauc gap 13% low and 23% (31 cases, and 1 with no value). Over amorphous materials of all sorts, they were 1% high and 2% for 50 bond lengths, and 1% high and 13% for 53 coordination numbers. No formation energy or thermal conductivity was compared.", "properties": {"density": {"bar": "met", "least_change_taken_as_resolved": "12%"}, "Young's modulus": {"bar": "missed, with an error in a change of 21% (23% among films), against a bar of 11% and 64% for predicting no change", "least_change_taken_as_resolved": "26%"}, "refractive index": {"bar": "missed, with an error in a change of 4.1% among films, against a bar of 3.5% and 19% for predicting no change", "least_change_taken_as_resolved": "7%"}, "dielectric constant κ": {"bar": "missed, with an error in a change of 37% (45% among films), against a bar of 15% and 90% for predicting no change", "least_change_taken_as_resolved": "57%"}, "Tauc gap": {"bar": "missed, with an error in a change of 23%, against a bar of 9% and 39% for predicting no change", "least_change_taken_as_resolved": "26%"}, "mean bond length": {"bar": "missed, with an error in a change of 2.7% among films, against a bar of 2% and 22% for predicting no change", "least_change_taken_as_resolved": "4%"}, "mean coordination number": {"bar": "missed, with an error in a change of 13% (15% among films), against a bar of 10% and 69% for predicting no change", "least_change_taken_as_resolved": "17%"}}}, "known_limit": "In the comparison with measurements, five of nine films with much La or Zr had a calculated κ of 1.6 to 1.8 times the measured one, though two of LaLuO₃ had a third too little. So a rise in κ that comes from adding either may not be real.", "atoms_in_the_cell": {"La": 18, "Nb": 16, "O": 67}, "density_g_per_cm3": 5.557, "youngs_modulus_gpa": 77.932, "mean_coordination": 6.676, "mean_bond_length_angstrom": 2.291, "formation_energy_ev_per_atom": -3.386, "static_dielectric_constant": 22.715, "refractive_index": 2.094, "tauc_gap_ev": 4.58, "bulk_modulus_gpa": 77.424, "shear_modulus_gpa": 29.248, "electronic_dielectric_constant": 4.218, "hse06_gap_between_levels_at_gamma_ev": 4.028, "failures": [], "structure_from_the_learned_potential": {"cubic_cell_side_angstrom": 11.493, "positions_angstrom": {"La": [[7.04, 9.715, 11.193], [10.757, 8.384, 0.45], [10.799, 8.214, 4.363], [4.826, 4.259, 11.219], [4.839, 4.372, 3.633], [2.104, 10.329, 2.249], [3.675, 7.746, 5.124], [2.652, 1.68, 9.259], [0.933, 4.606, 10.397], [0.013, 3.145, 6.881], [10.69, 4.073, 2.243], [9.576, 11.058, 6.708], [10.159, 1.643, 10.305], [8.602, 5.195, 10.236], [8.227, 5.677, 5.734], [2.918, 7.828, 10.326], [6.998, 9.812, 3.471], [5.207, 1.224, 5.71]], "Nb": [[0.228, 6.941, 7.488], [6.762, 8.76, 6.835], [6.514, 1.053, 9.416], [1.848, 6.305, 1.795], [4.677, 7.57, 1.588], [1.471, 10.556, 5.725], [4.256, 10.22, 7.981], [0.775, 10.178, 9.449], [10.035, 11.295, 2.213], [9.216, 8.258, 8.737], [7.559, 6.404, 2.391], [2.917, 5.171, 7.296], [8.203, 2.764, 7.44], [5.122, 1.028, 2.148], [8.483, 2.128, 3.932], [1.684, 1.825, 4.133]], "O": [[1.414, 4.524, 1.509], [9.224, 3.864, 4.097], [8.846, 5.638, 1.315], [6.581, 5.407, 10.513], [4.916, 8.557, 0.013], [1.183, 9.436, 11.213], [9.556, 1.914, 2.305], [10.383, 3.768, 11.346], [5.337, 0.017, 3.773], [5.139, 2.116, 10.0], [0.714, 0.941, 2.803], [8.678, 7.894, 10.574], [4.171, 5.409, 5.91], [1.166, 8.165, 8.671], [10.381, 6.609, 8.97], [10.509, 0.111, 0.518], [0.862, 5.166, 7.988], [6.328, 11.404, 1.317], [1.963, 6.756, 6.481], [2.748, 3.377, 10.629], [0.711, 10.752, 7.559], [0.949, 6.772, 0.006], [5.616, 10.871, 9.464], [1.613, 8.951, 4.544], [7.87, 0.437, 10.519], [5.193, 8.538, 8.147], [0.809, 0.391, 10.089], [0.744, 3.405, 4.305], [5.649, 5.869, 1.823], [8.108, 9.465, 5.639], [0.182, 6.82, 2.573], [10.731, 6.4, 5.912], [7.808, 2.871, 9.314], [8.018, 9.713, 8.331], [6.823, 8.073, 1.687], [8.725, 0.077, 3.778], [2.736, 8.208, 1.555], [3.517, 6.175, 0.472], [7.911, 7.223, 7.693], [5.649, 10.316, 6.375], [2.985, 9.6, 6.649], [8.757, 9.998, 1.643], [3.465, 5.72, 8.961], [11.244, 9.77, 2.43], [10.422, 8.573, 7.235], [10.439, 9.655, 9.708], [6.94, 3.623, 6.357], [1.024, 1.193, 5.82], [2.898, 10.191, 9.307], [0.471, 2.744, 9.06], [5.17, 2.887, 1.69], [3.248, 6.205, 3.177], [9.357, 4.257, 7.403], [2.64, 3.337, 7.244], [6.996, 5.281, 3.808], [4.762, 8.64, 3.163], [6.2, 7.556, 5.566], [6.651, 2.276, 3.8], [8.6, 7.372, 3.651], [2.625, 11.383, 4.453], [3.556, 2.369, 4.069], [8.947, 1.765, 5.743], [4.001, 0.586, 7.546], [6.926, 1.098, 7.542], [3.536, 0.474, 1.457], [9.786, 1.529, 7.994], [11.143, 10.44, 5.135]]}}, "structure_relaxed_by_dft": {"cubic_cell_side_angstrom": 11.477, "positions_angstrom": {"La": [[7.052, 9.703, 11.243], [10.752, 8.385, 0.464], [10.797, 8.177, 4.339], [4.816, 4.234, 11.167], [4.805, 4.385, 3.609], [2.183, 10.266, 2.304], [3.684, 7.757, 5.153], [2.617, 1.679, 9.201], [0.902, 4.611, 10.325], [11.448, 3.129, 6.829], [10.679, 4.112, 2.214], [9.545, 11.051, 6.663], [10.126, 1.636, 10.303], [8.573, 5.19, 10.18], [8.218, 5.678, 5.726], [2.963, 7.807, 10.285], [6.983, 9.808, 3.516], [5.219, 1.299, 5.729]], "Nb": [[0.204, 6.941, 7.472], [6.755, 8.723, 6.85], [6.502, 1.023, 9.409], [1.848, 6.291, 1.753], [4.666, 7.561, 1.608], [1.464, 10.548, 5.727], [4.285, 10.221, 7.965], [0.792, 10.17, 9.442], [10.073, 11.277, 2.274], [9.208, 8.271, 8.745], [7.548, 6.386, 2.407], [2.886, 5.156, 7.256], [8.174, 2.728, 7.435], [5.157, 1.064, 2.211], [8.496, 2.167, 3.918], [1.688, 1.8, 4.099]], "O": [[1.444, 4.501, 1.499], [9.206, 3.922, 4.073], [8.832, 5.649, 1.302], [6.556, 5.425, 10.456], [4.931, 8.538, 0.022], [1.202, 9.415, 11.172], [9.575, 1.932, 2.327], [10.359, 3.776, 11.315], [5.363, 0.036, 3.838], [5.121, 2.084, 9.987], [0.685, 0.88, 2.805], [8.671, 7.9, 10.575], [4.141, 5.408, 5.867], [1.165, 8.137, 8.649], [10.379, 6.596, 8.968], [10.402, 0.082, 0.542], [0.847, 5.137, 7.926], [6.321, 11.374, 1.371], [1.927, 6.742, 6.444], [2.729, 3.393, 10.549], [0.713, 10.772, 7.55], [0.948, 6.749, 11.465], [5.611, 10.81, 9.472], [1.635, 8.95, 4.532], [7.848, 0.429, 10.528], [5.166, 8.494, 8.119], [0.789, 0.393, 10.104], [0.742, 3.378, 4.287], [5.651, 5.86, 1.804], [8.099, 9.443, 5.647], [0.171, 6.778, 2.541], [10.665, 6.381, 5.896], [7.77, 2.855, 9.312], [7.995, 9.696, 8.334], [6.787, 8.071, 1.76], [8.743, 0.11, 3.825], [2.717, 8.183, 1.478], [3.531, 6.153, 0.449], [7.907, 7.208, 7.682], [5.659, 10.31, 6.39], [2.981, 9.608, 6.643], [8.789, 9.929, 1.758], [3.441, 5.726, 8.914], [11.294, 9.736, 2.41], [10.416, 8.563, 7.22], [10.426, 9.654, 9.683], [6.876, 3.501, 6.314], [0.992, 1.179, 5.787], [2.892, 10.192, 9.269], [0.43, 2.726, 9.014], [5.16, 2.909, 1.671], [3.273, 6.256, 3.135], [9.285, 4.261, 7.435], [2.63, 3.309, 7.2], [6.953, 5.272, 3.822], [4.662, 8.703, 3.145], [6.18, 7.569, 5.53], [6.653, 2.26, 3.729], [8.616, 7.313, 3.678], [2.639, 11.391, 4.475], [3.568, 2.369, 4.048], [9.051, 1.852, 5.727], [4.051, 0.618, 7.572], [6.959, 1.038, 7.531], [3.545, 0.506, 1.57], [9.73, 1.495, 7.998], [11.124, 10.405, 5.109]]}}, "run_times": ["melt and quench on the learned potential PET-MAD-S 1.6 (with VASP's single points, to correct its pressure), 3 runs (101 atoms): 6,764 to 7,270 s each on 4 vCPUs (AMD EPYC).", "r²SCAN+rVV10 relaxation in VASP, 6 runs (101 to 102 atoms): 651 to 4,820 s each on 16 vCPUs (AMD EPYC).", "r²SCAN response to a field in VASP, 4 runs (101 to 102 atoms): 2,461 to 6,335 s each on 16 vCPUs (AMD EPYC, Intel Xeon).", "r²SCAN response to a field in VASP (again, by damped steps, as the Born charges had missed their sum rule) (101 atoms): 6,390 s on 16 vCPUs (AMD EPYC).", "r²SCAN+rVV10 force constants in VASP, 4 runs (101 to 102 atoms): 870 to 1,721 s each on 16 vCPUs (AMD EPYC, Intel Xeon).", "r²SCAN+rVV10 elastic constants in VASP, 6 runs (101 to 102 atoms): 1,267 to 2,349 s each on 16 vCPUs (AMD EPYC, Intel Xeon).", "HSE06 levels in VASP, 4 runs (101 to 102 atoms): 354 to 851 s each on 16 vCPUs (AMD EPYC, Intel Xeon).", "r²SCAN optical spectrum in VASP, 4 runs (101 to 102 atoms): 1,169 to 1,875 s each on 16 vCPUs (AMD EPYC, Intel Xeon).", "melt and quench on the learned potential PET-MAD-S 1.6, 3 runs (101 to 102 atoms): 4,887 to 5,079 s each on 4 vCPUs (Intel Xeon)."]}